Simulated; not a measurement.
{"formula": "Ho3CuSiS7", "space_group": "P6_3", "property": "spontaneous polarisation and its reversal", "method": {"name": "r²SCAN, with a search for a non-polar structure from which the Berry phase could be followed, at 0 K", "program": "Our DFT code, with our own scripts for that search", "known_error": "In our tests on eight crystals a second program repeated the reference's energy within about 4 meV per atom, but those references all had sound paths to their crystals, and lay less than 200 meV per atom above them."}, "notes": ["The reference was relaxed with its symmetry held, and is given with its own axes, origin and order of sites.", "Of three far references that were found, DFT was given only the two that a learned potential, PET-OMat, chose after relaxing each itself. No value here is the potential's.", "References were sought only in the crystal's primitive cell. An antipolar order that needs a larger cell wasn't tried, and could lie far lower, even below the crystal.", "The remaining notes are on the crystal's structure and ground state.", "Ho is calculated as trivalent, with its 4f electrons held in the core, so their moment and levels are left out. Its PAW file is pslibrary's, regenerated with an added f projector that was set by agreement with VASP.", "r²SCAN puts Cu's and Ag's filled d levels too high, so such a compound's gap is typically 0.6 to 1.1 eV too narrow, and can close."], "caution": "Some of these results are doubtful; see the notes after them.", "values": {"spontaneous_polarisation_μC_per_cm2": null, "switching_barrier_upper_bound_meV_per_atom": null, "polar_well_depth_upper_bound_meV_per_atom": null, "ideal_switching_field_upper_bound_MV_per_cm": null, "reference_energy_above_the_crystal_meV_per_atom": 303, "reference_structure": {"space_group": "P-1", "cell": {"a": 6.254, "b": 9.193, "c": 9.887, "alpha": 62.53, "beta": 79.66, "gamma": 81.57}, "sites": [["Ho", "2i", 0.168, 0.0878, 0.2075], ["Ho", "2i", 0.2233, 0.6858, 0.5977], ["Ho", "2i", 0.292, 0.6828, 0.1333], ["Cu", "2i", 0.2014, 0.4602, 0.016], ["Si", "2i", 0.2607, 0.1649, 0.7781], ["S", "1a", 0, 0, 0], ["S", "1b", 0, 0, 0.5], ["S", "1d", 0.5, 0, 0], ["S", "1h", 0.5, 0.5, 0.5], ["S", "2i", 0.0258, 0.7439, 0.3434], ["S", "2i", 0.2227, 0.3623, 0.2615], ["S", "2i", 0.2287, 0.7272, 0.8569], ["S", "2i", 0.2709, 0.362, 0.8429], ["S", "2i", 0.4881, 0.0828, 0.6376]]}}, "structure": {"cell": {"a": 9.817, "c": 5.685}, "sites": [["Ho", "6c", 0.1303, 0.3576, 0], ["Cu", "2a", 0, 0, 0.4515], ["Si", "2b", "1/3", "2/3", 0.5892], ["S", "2b", "1/3", "2/3", 0.2197], ["S", "6c", 0.0958, 0.2579, 0.4687], ["S", "6c", 0.1058, 0.5824, 0.7388]], "relaxed_in": "r²SCAN", "starting_structure": "a calculated one from the Materials Project"}, "ground_state": {"method": "r²SCAN", "program": "our DFT code", "energy_above_hull_meV_per_atom": 0, "magnetic_order_without_4f_moments": "none"}, "notes_on_the_results": {"notes": ["No polarisation or barrier is given. The reference is a non-polar structure halfway to the reversed crystal, but it has no gap, or one under 0.15 eV, in r²SCAN (whose gaps are usually too narrow). Each atom is taken straight to a nearby place of its kind in the reversed copy, so routes on which a group turns far, and most on which layers slide, aren't tried.", "The reference lies so high that it says little of how firmly the crystal is polar, and no depth is given for the polar well.", "The search went on to far references, which take a large shear, or a shift of over 1.2 Å for some atom or 0.56 Å as a root mean square. Their paths' values are printed only for comparison, since a real crystal may well not switch by so long a route.", "A far one, in space group P6_322, lies 314 meV per atom above the crystal. Its unrelaxed path's barrier is 314 meV per atom, and it carries 13.5 μC/cm².", "A far one, in space group P6_3/m, lies 308 meV per atom above the crystal. Its unrelaxed path's barrier is 331 meV per atom, and it carries 42.3 μC/cm²."]}, "run_times": {"this_property": ["Our DFT code, r²SCAN relaxation, 7 runs (24 atoms): from 8 s (20 k-points, 2 steps) to 58 s (24 k-points, 23 steps) on 16 vCPUs (AMD EPYC), summing to 3.4 min.", "Our DFT code, r²SCAN single point, 2 runs (24 atoms): 11 s (128 k-points) and 47 s (200 k-points) on 16 vCPUs (AMD EPYC).", "Our DFT code, r²SCAN single point with band energies, 5 runs (24 atoms): from 17 s (20 k-points, bands at 40 k-points) to 58 s (96 k-points, bands at 281 k-points) on 16 vCPUs (AMD EPYC), summing to 2.5 min.", "Our DFT code, r²SCAN single point with band energies, 2 runs (24 atoms): 19 s (20 k-points, bands at 10 k-points) and 25 s (54 k-points, bands at 3 k-points) on 4 vCPUs (AMD EPYC).", "The learned potential PET-OMat, screening of polarisation-switching paths (24 atoms, 3 paths): 19 s on 4 vCPUs (AMD EPYC).", "Our DFT code, r²SCAN single point with Berry-phase polarisation, 22 runs (24 atoms): from 20 s to 47 s (both of those: 63 k-points) on 4 vCPUs (AMD EPYC), summing to 12 min.", "Together these used 2.7 vCPU-hours."]}}